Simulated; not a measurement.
{"formula": "YTaCo2", "space_group": "P4/mmm", "property": "altermagnetism and spin splitting", "method": {"name": "r²SCAN", "program": "dft", "known_error": "Its classing of a given order agreed with a second analysis for all 137 antiferromagnets in our tests, so it is as sure as the calculated order and structure."}, "notes": ["In the calculated order, spins are opposed in all of the Co–Co pairs at 2.75 Å and in none at 3.16 Å. The real crystal's pattern can be another.", "The values leave out spin–orbit coupling.", "The remaining notes are on the crystal's structure and ground state.", "r²SCAN puts the magnetic metals Cr, Fe and Co too low in energy beside many of their compounds, so one that has been made can seem unstable, most of all where that element is among its competing phases.", "r²SCAN can give a metal moments that are too large, or that the real one lacks, and can choose the wrong order."], "structure": {"cell": {"a": 3.162, "c": 6.684}, "sites": [["Y", "1a", 0, 0, 0], ["Ta", "1b", 0, 0, 0.5], ["Co", "2h", 0.5, 0.5, 0.2945]], "relaxed_in": "r²SCAN", "starting_structure": "a calculated one from the Alexandria database"}, "values": {"is_altermagnet": false, "largest_spin_moment_within_a_sphere_μB": 1.48}, "ground_state": {"method": "r²SCAN", "program": "dft", "energy_above_hull_meV_per_atom": 27, "magnetic_order": "antiferromagnetic"}, "notes_on_the_results": {"notes": ["It isn't an altermagnet, since a translation takes one spin's atoms to the other's, which makes the two spins' bands the same at every k-point. None of the orders that were searched is one."]}}